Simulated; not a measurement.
{"formula": "WFePd6", "space_group": "P4/mmm", "property": "orbital make-up of the electronic states", "method": {"name": "r²SCAN, with Löwdin's projections of the states", "program": "our DFT code", "known_error": "In our tests on 61 crystals, our DFT code and VASP agreed within 0.05 eV on a centre and 1 point on a share nine times in ten, but another choice of orbitals often changes a share by 10 to 60% of itself, and typically moves a centre by 0.1 eV, or by 0.3 for an early metal's d and 0.7 for a metal's p."}, "notes": ["Our DFT code projects the states on free atoms' orbitals, made orthogonal by Löwdin's method, and our own script averages over energy, so counts and shares are approximate.", "A shell's centre is the mean energy of the middle 80% of its filled states, over all its element's atoms, and its marks are the means around their 10% and 90% points. Its count includes its share of the bonds, so a formally empty shell has one too.", "Energies are from the Fermi level, and states are counted down to −12 eV, or −17 for W 5d. A shell may have gaps between its marks, so its centre is a mean and needn't be a level. Weight in a distant band can pull a mark far out, and the centre too.", "Densities of states are of both spins, and are converged to about 5%, except beside narrow peaks and in dips. Those at the Fermi level are averaged over about 0.1 eV, so beside a steep edge they take in its tail.", "The rest of the states lies in shells that aren't named, such as most elements' outer s, or in no orbital, as between the atoms. Most metals' empty p shells aren't projected on, so their neighbours' counts and shares take in part of that weight.", "These states are calculated without spin–orbit coupling, which would split W 5d.", "The remaining notes are on the crystal's structure and ground state.", "r²SCAN puts the magnetic metals Cr, Fe and Co too low in energy beside many of their compounds, so one that has been made can seem unstable, most of all where that element is among its competing phases.", "r²SCAN can give a metal moments that are too large, or that the real one lacks, and can choose the wrong order."], "caution": "The crystal's structure or ground state is in some doubt; see the notes after the results.", "structure": {"cell": {"a": 3.884, "c": 7.778}, "sites": [["W", "1a", 0, 0, 0], ["Fe", "1b", 0, 0, 0.5], ["Pd", "1c", 0.5, 0.5, 0], ["Pd", "1d", 0.5, 0.5, 0.5], ["Pd", "4i", 0, 0.5, 0.2454]], "relaxed_in": "r²SCAN", "starting_structure": "a calculated one from the Alexandria database"}, "values": {"filled_shells": {"W 5d": {"electrons_per_atom": 4.7, "centre_eV": -3.62, "lower_mark_eV": -6.0, "upper_mark_eV": -0.6}, "Fe 3d": {"electrons_per_atom": 6.4, "centre_eV": -3.72, "lower_mark_eV": -5.5, "upper_mark_eV": -0.9}, "Pd 4d": {"electrons_per_atom": 9.3, "centre_eV": -3.53, "lower_mark_eV": -5.7, "upper_mark_eV": -1.4}}, "states_at_the_fermi_level_per_eV_per_atom": 0.5, "mean_states_per_eV_per_atom_in_ranges_from_the_fermi_level": {"−1.5 to 0 eV": 0.76, "−0.3 to 0 eV": 0.47, "0 to 0.3 eV": 0.59, "0 to 1.5 eV": 0.97}, "shares_at_the_fermi_level_percent": {"W 5d": 39, "Pd 4d": 28, "Fe 3d": 22, "the rest": 10}, "states_at_the_fermi_level_per_eV_per_atom_of_its_element": {"W 5d": 1.57, "Fe 3d": 0.87, "Pd 4d": 0.19}}, "ground_state": {"method": "r²SCAN", "program": "our DFT code", "energy_above_hull_meV_per_atom": 59, "magnetic_order": "antiferromagnetic"}, "notes_on_the_results": {"notes": ["Within 1.5 eV of the Fermi level the density of states, per eV and atom and averaged over about 0.1 eV, is highest (1.45) at +0.70 eV. It stays above half of that from +0.23 to +1.28 eV. Within 1.5 eV of the Fermi level it is lowest (0.29) at −0.40 eV.", "The remaining notes are on the crystal's structure and ground state.", "In its magnetic order, a distortion strains the crystal by up to 0.6%, which is averaged out in the structure that is given."]}, "run_times": {"this_property": ["Our DFT code, r²SCAN single point with density of states (16 atoms, 225 k-points, 1,377-point k-mesh for the density of states, spin-polarised): 62 s on 16 vCPUs (AMD EPYC)."]}}